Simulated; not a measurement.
{"formula": "Sc2Co5P3", "space_group": "Cmc2_1", "property": "Bader charges", "method": {"name": "r²SCAN, with Bader's analysis of the density", "program": "our DFT code", "known_error": "In our tests on over 100 crystals, our DFT code's and VASP's mean charges of an element differed by 0.01 e in the median, and by about 0.3 e at most, in perchlorates, where our DFT code's match a calculation with all the electrons."}, "notes": ["Sites are numbered by element in the order of the structure's list, and are given only where an element's atoms differ by 0.05 e or more.", "A Bader charge is not an oxidation state: in a salt it's usually smaller, and in an alloy it also counts how the atoms share the space.", "Our own script averages the atoms' charges, and gives any maximum of the density on a bond between two like atoms of a non-metal or metalloid to those atoms.", "Electrons between the atoms, as in an electride, count as an atom's unless the density has a maximum there.", "The remaining notes are on the crystal's structure and ground state.", "r²SCAN puts the magnetic metals Cr, Fe and Co too low in energy beside many of their compounds, so one that has been made can seem unstable, most of all where that element is among its competing phases.", "r²SCAN can give a metal moments that are too large, or that the real one lacks, and can choose the wrong order."], "caution": "The crystal's structure or ground state is in some doubt; see the notes after the results.", "structure": {"cell": {"a": 3.729, "b": 21.751, "c": 6.063}, "sites": [["Sc", "4a", 0, 0.0202, 0], ["Sc", "4a", 0, 0.3241, 0.0233], ["Co", "4a", 0, 0.0982, 0.3656], ["Co", "4a", 0, 0.2072, 0.2321], ["Co", "4a", 0, 0.2087, 0.8352], ["Co", "4a", 0, 0.3711, 0.5268], ["Co", "4a", 0, 0.4424, 0.16], ["P", "4a", 0, 0.1119, 0.7383], ["P", "4a", 0, 0.2681, 0.5327], ["P", "4a", 0, 0.4521, 0.7871]], "relaxed_in": "r²SCAN", "starting_structure": "a calculated one from the Alexandria database"}, "values": {"mean_charges_e": {"Sc": 1.55, "Co": -0.06, "P": -0.93}, "charges_of_unlike_sites_e": {"Co1": -0.19, "Co2": -0.08, "Co3": -0.06, "Co4": 0.21, "Co5": -0.2, "P1": -0.93, "P2": -0.76, "P3": -1.09}, "mean_basin_volumes_Å3": {"Sc": 9.5, "Co": 11.7, "P": 15.2}}, "ground_state": {"method": "r²SCAN", "program": "our DFT code", "energy_above_hull_meV_per_atom": 112, "magnetic_order": "ferrimagnetic", "kind_of_order_is_decided_in_this_method": false}, "notes_on_the_results": {"notes": ["The remaining notes are on the crystal's structure and ground state.", "The magnetic order is undecided, since the lowest states are too close to rank with confidence."]}, "run_times": {"this_property": ["Our DFT code, r²SCAN single point with Bader charges (20 atoms, 400 k-points, spin-polarised): 4.4 min on 16 vCPUs (Intel Xeon)."]}}